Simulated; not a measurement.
{"property": "XPS core-level shifts at a defect", "host": "bulk 2H-WS₂", "formula": "WS2", "space_group": "P6_3/mmc", "defect": "N on a site of S next to an interstitial H", "symbol": "N_S–H_i(0)", "charge": 0, "series": ["Core-level shifts of N in bulk 2H-WS₂", "Core-level shifts of the host's atoms around a guest on a site of S next to an interstitial H in bulk 2H-WS₂"], "method": "Every value is calculated by DFT, and not measured, in the plane-wave PAW program VASP 6.6.1. The cell has 120 sites, on the measured lattice (Schutte et al., Journal of Solid State Chemistry, 1987, doi:10.1016/0022-4596(87)90057-0), with one mean-value k-point, a cutoff of 410 eV and the PAW files H, N, S_GW and W_sv. The start is the lowest state of this charge in an earlier search of many sites, shapes and spins, in r²SCAN and HSE06. Its relaxation is in the meta-GGA r²SCAN, as a closed shell. That state's bonds, charges and core levels are used to choose at most three atoms, within 5.5 Å of the defect. On that structure, r²SCAN, the screened hybrid HSE06 and the GGA PBEsol give each one's binding energy as the difference of two total energies (ΔSCF), without and with a whole core hole. Its electron leaves the cell, the valence electrons relax, and the atoms and the other core electrons are held. The hole has no spin, and there is no spin–orbit coupling. Such an energy holds a constant of the PAW file, so only its shift is given, from a reference in the same supercell. Our own code aligns each cell with the perfect one by its far atoms' core levels, and takes out the potential of a charged defect's images, as Kumagai and Oba's point charges (Phys. Rev. B 89, 195205) in the crystal's calculated static permittivity. Bader charges are from critic2, with the smooth valence density summed in the whole density's basins, so they can differ from all-electron ones. The warm-ups start from neutral atoms' density, which in a charged cell draws a harmless warning from VASP's mixer (BRMIX).", "definitions": "A positive shift is to a higher binding energy. It's that between two peaks of one sample, with one Fermi level, in the limit of few defects. A defect that moves the Fermi level also moves all the peaks together, which isn't counted. A charged defect's own potential is counted, with no screening by free carriers or by a nearby defect of the other sign. The initial-state part is from the Kohn–Sham core level in the ground state, and the screening part is the rest, which is negative where the electrons screen the hole better than at the reference. The final state is the one that an SCF with a closed shell reached, and there are no satellites, widths or intensities. Few atoms lie beside a dilute defect, so a shift doesn't show that its peak could be seen. A small v is a vacancy.", "lab_check": "This method missed its lab check, whose mark was a mean miss of 25%. On 36 shifts of a host's atom with one or two known bonds changed, r²SCAN's mean miss was 0.63 eV, or 56% of the measured shifts' mean size (59% in HSE06 and 52% in PBEsol). Of the 34 that were measured at 0.3 eV or more, it gave 33 the right sign and 1 almost no shift, but it gave the smaller shift of Si–H in silicon the wrong sign. All are lines of O, C, Si, Ge or As, so no metal's line was checked, and none was measured at a lone defect in a bulk crystal. They are of the same bond at a surface, at an interface or in a film, where its strain, screening and charge differ. Our shift was too large in 13 of the 14 where our defect was charged (mostly O–H), and too small in 15 of the 22 where it was neutral. On 6 shifts between two forms of a guest, mostly in heavily doped or implanted samples, r²SCAN's mean miss was 2.55 eV (89%), with every sign right. Most of that miss is from two shifts in SiO₂ between forms of opposite charge, which it made about 2.5 times too large.", "known_error": "In our tests in r²SCAN, a cell about twice as large moved 35 shifts at 16 charged defects by a mean 0.02 eV (1.5% of their mean size) and at most 0.08, and 12 shifts at 6 neutral ones by a mean 0.04 eV (6%) and at most 0.15, at a deep defect in silicon. A cutoff of 600 eV with harder PAW files for the light elements moved 20 shifts by a mean 0.01 eV (0.7%). Like atoms' core levels in the perfect cells differ by up to 0.04 eV, and mostly by under 0.01, so a shift of under 0.1 eV means little. Searching 61 defects again, with three times the random moves, found a lower state at 7 of their 183 stable charges (4%).", "notes": ["A list of an atom's neighbours stops at twelve or fourteen, and may skip mere contacts, so more atoms can lie within its range of lengths.", "H has no core level.", "In our tests on a few gas molecules, the frozen core of this PAW file for S made S 2p shifts about 6% larger than all-electron ΔSCF's in PySCF."], "lines": [{"line": "N 1s", "atom": "N1", "which": "the defect's own N", "neighbours_in_r²SCAN": "1 H at 1.02 Å and 3 W at 2.10 Å", "Bader_charge_in_r²SCAN_e": -1.36, "against": "the line of N_S(-1) in the same crystal", "shift_eV": {"r²SCAN": 2.03, "HSE06": 2.06, "PBEsol": 1.94}, "agreement_between_methods": "The three methods agree on the sign. They span 0.12 eV, or 6% of their mean size.", "parts_in_r²SCAN_eV": {"initial_state": 1.49, "screening": 0.54}, "alignment_and_images_included_in_r²SCAN_eV": 0.3, "reference_sites_in_r²SCAN": [{"neighbours": "3 W at 2.03 Å", "Bader_charge_e": -1.23}]}, {"line": "W 4f", "atom": "W4", "which": "the W whose bonds the defect changes most, or one of several such, which is on or near a site of its own, 2.1 Å from the nearest part of the defect", "neighbours_in_r²SCAN": "1 N at 2.10 Å and 5 S at 2.40 to 2.41 Å", "Bader_charge_in_r²SCAN_e": 1.49, "against": "the line of W in the perfect crystal", "shift_eV": {"r²SCAN": 0.06, "HSE06": 0.07, "PBEsol": 0.06}, "agreement_between_methods": "The three methods agree that it's within 0.1 eV of zero. They span 0.01 eV.", "parts_in_r²SCAN_eV": {"initial_state": 0.05, "screening": 0.01}, "alignment_and_images_included_in_r²SCAN_eV": -0.05, "reference_sites_in_r²SCAN": [{"neighbours": "6 S at 2.40 Å", "Bader_charge_e": 1.38}]}, {"line": "S 2p", "atom": "S12", "which": "of the S at and around the defect, the one with the largest initial-state shift, which is on or near a site of its own, 3.1 Å from the nearest part of the defect", "neighbours_in_r²SCAN": "3 W at 2.40 to 2.42 Å", "Bader_charge_in_r²SCAN_e": -0.7, "against": "the line of S in the perfect crystal", "shift_eV": {"r²SCAN": -0.04, "HSE06": -0.04, "PBEsol": -0.04}, "agreement_between_methods": "The three methods agree that it's within 0.1 eV of zero. They span 0.00 eV.", "parts_in_r²SCAN_eV": {"initial_state": -0.05, "screening": 0.01}, "alignment_and_images_included_in_r²SCAN_eV": -0.05, "reference_sites_in_r²SCAN": [{"neighbours": "3 W at 2.40 Å", "Bader_charge_e": -0.69}]}], "structure_in_r²SCAN": {"shape": "One N lies 0.49 Å from a 3-fold site of S, with 1 H at 1.02 Å and 3 W at 2.10 Å. One H lies between the sites, with 1 N at 1.02 Å, 3 W at 2.77 to 2.78 Å and 8 S at 3.09 to 3.15 Å. Those two atoms are 1.02 Å apart.", "largest_force_eV_per_Å": 0.01, "triplet_above_the_closed_shell_at_this_structure_and_k_point_eV": 1.4, "nearest_and_most_shifted_atoms": {"columns": "atom, x, y and z (Å from the defect's middle), Bader charge (e), and initial-state shift (eV; N 1s, S 2p and W 4f) from its own site in the perfect crystal, or for one of the defect's own atoms from its reference", "rows": ["N1 0.000 0.000 -0.510 -1.36 +1.49", "H2 0.000 0.000 0.510 +0.48 –", "W3 1.538 0.888 -1.622 +1.49 +0.05", "W4 -1.539 0.889 -1.621 +1.49 +0.05", "W5 0.002 -1.778 -1.621 +1.49 +0.05", "S6 -0.001 -0.001 -3.240 -0.67 -0.04", "S7 -1.566 0.907 3.008 -0.70 +0.04", "S8 0.007 -1.817 3.008 -0.70 +0.04", "S9 1.580 0.908 3.008 -0.70 +0.04", "S10 -1.550 -2.687 -0.024 -0.70 -0.04", "S11 -3.103 0.001 -0.025 -0.70 -0.04", "S12 3.103 0.001 -0.026 -0.70 -0.05", "S13 1.552 2.688 -0.026 -0.70 -0.05", "S14 -1.553 2.689 -0.025 -0.70 -0.05", "S15 1.553 -2.690 -0.025 -0.70 -0.05", "W16 3.146 -1.817 -1.589 +1.37 -0.04"]}, "references": {"N_S(-1)": "One N lies 0.53 Å from a 3-fold site of S, with 3 W at 2.03 Å."}, "primitive_cell_Å": ["3.1530 0.0000 0.0000", "-1.5765 2.7306 0.0000", "0.0000 0.0000 12.3230"], "supercell_matrix": [[0, -4, 0], [1, 0, 1], [-5, -3, 0]], "nearest_image_Å": 12.6}, "run_times": ["r²SCAN relaxation in VASP, with core levels and a triplet's single point, 2 runs (120 to 121 atoms): 993 to 1,329 s each on 16 vCPUs (AMD EPYC).", "r²SCAN relaxation of the perfect cell in VASP, with core levels (120 atoms): 314 s on 16 vCPUs (AMD EPYC).", "r²SCAN single point in VASP, and its Bader charges in critic2, 3 runs (120 to 121 atoms): 170 to 297 s each on 16 vCPUs (AMD EPYC).", "r²SCAN single points without a core hole and with each, in VASP, from a semilocal warm-up, 4 runs (120 to 121 atoms): 238 to 615 s each on 16 vCPUs (AMD EPYC, Intel Xeon).", "HSE06 single point without a core hole, in VASP, from a semilocal warm-up, 3 runs (120 to 121 atoms): 916 to 1,337 s each on 16 vCPUs (AMD EPYC, Intel Xeon).", "HSE06 single point with a core hole, in VASP, from a semilocal warm-up, 6 runs (120 to 121 atoms): 984 to 2,239 s each on 16 vCPUs (AMD EPYC, Intel Xeon).", "PBEsol single points without a core hole and with each, in VASP, from a semilocal warm-up, 4 runs (120 to 121 atoms): 229 to 498 s each on 16 vCPUs (AMD EPYC, Intel Xeon).", "PBEsol single point without a core hole, in VASP, from a semilocal warm-up (120 atoms): 103 s on 16 vCPUs (AMD EPYC)."]}